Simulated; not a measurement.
{"property": "adsorption energy", "adsorbate": "RuCp2", "adsorbate_name": "bis(cyclopentadienyl)ruthenium", "adsorbate_formula": "C10H10Ru", "surface": "a free monolayer of WSe₂", "series": ["Adsorption of compounds of Ru on a free monolayer of WSe₂, changing the ligands", "Adsorption of the compounds MCp2 on a free monolayer of WSe₂, changing the central atom M", "Adsorption of RuCp2 on layered materials, changing the material"], "definition": "The energy of the slab with one adsorbate, less those of the relaxed clean slab and the free adsorbate, so that a negative one means binding. It has no zero-point, thermal or spin–orbit term.", "method": "Plane-wave PAW DFT, with a dipole correction and Gaussian smearing of 0.01 eV, extrapolated to none. r²SCAN+rVV10 relaxed the slabs at a cutoff of 570 eV with a shifted 2×2 mesh. rev-vdW-DF2, RPBE-D3, HSE06-D3 and ωB97M-V are self-consistent single points on those structures, at 510 eV (570 for ωB97M-V). D3 is the dftd3 library's, with zero damping for RPBE and Becke–Johnson damping for HSE06. The free adsorbate is in a box, at Γ, relaxed from a conformer that the learned potential OrbMol chose. The DFT code's cutoffs are the middle of a smooth edge, and its single points have its search for lower electronic states. The slab's runs have no spin, and that with the adsorbate was tested for a magnetic state.", "slab": "The sheet has the bulk crystal's lattice, and one atom is held so that it can't drift. Its cell has 32 Se and 16 W, and one adsorbate on one side, which is 0.66 per nm².", "search": "The learned potential PET-MAD with D3 and another learned potential proposed poses from 240 starts and 48 further moves. DFT took a few steps in 14 trials, and went on to relax 4. The search was for the whole molecule, and didn't look for its reactions, whose products may lie much lower. A further search with PET-MAD, from 80 more starts, let the molecule's ligands slip on its metal, and DFT's trials include its best whole poses. Starts were put in contact, so a barrier may lie between the gas and a structure here.", "known_errors": "Against 9 measured energies of hydrocarbons, N₂ and CO on graphite or graphene, r²SCAN+rVV10 passed our check. It missed them by 0.01 eV on average (3% of their mean), and changes between like cases by 0.02 eV (7%). The other methods' errors in the energies were 6% in rev-vdW-DF2 and 6% in RPBE-D3. None of those adsorbates had Ru, so this case counts as unchecked. In 76 adsorptions of molecules on silicon and, less often, its oxide and nitride, mostly weak ones, the mean differences from our values corrected to CCSD(T) were 8% (0.05 eV) for r²SCAN+rVV10, 10% for rev-vdW-DF2, 12% for ωB97M-V, 15% for RPBE-D3 and 17% for HSE06-D3. In 70 random cases, two searches that were at least as thorough as this one differed by over 0.05 eV in five (by up to 1.2 eV, or about 50%), and in a sixth only one of them found a minimum with the molecule whole. So a lower structure is missed in a few per cent or more. In 25 cases, 1.3 to 2 times the area moved the energy by 0.02 eV on average (1%), and 0.19 at most. In 27 cases on nine crystalline faces, a slab half as thick again moved it by 0.01 eV on average (1%) and 0.08 at most, but on rutile TiO₂(110) the thickness moved it by up to 0.3 eV (12%).", "adsorption_energy_eV": {"r²SCAN+rVV10": -0.47, "rev-vdW-DF2": -0.42, "RPBE-D3": -0.58, "HSE06-D3": -0.75, "ωB97M-V": -0.58}, "agreement": "The 5 functionals agree on the sign. They span 0.33 eV, or 70% of r²SCAN+rVV10's value.", "in_r²SCAN+rVV10": {"geometry": {"about": "A bond here is a distance within 0.4 Å of the sum of two covalent radii, or 0.3 Å with H.", "binding": "No atom of it is within bonding distance of the surface, and it has no ordinary hydrogen bond.", "pair_that_comes_nearest_to_a_bond_ang": {"adsorbate H to surface Se": 2.94}, "height_of_its_lowest_C_over_the_outermost_Se_ang": 3.38, "largest_move_in_the_slab_but_for_H_ang": {"Se": 0.01}, "shortest_distance_to_its_periodic_images_ang": 7.67}, "parts_of_the_energy_eV": {"straining_the_slab": 0.0, "straining_the_adsorbate": 0.0, "joining_the_two_in_those_shapes": -0.47}, "rVV10's_term_within_the_whole_eV": -0.39, "bader_charges_e": {"net_on_the_adsorbate's_atoms": -0.02}, "dipole_of_the_free_adsorbate_debye": 0.0, "shift_of_the_vacuum_level_on_adsorption_eV": -0.1, "structure": {"about": "In Å, from the slab's nearest atom, with z along the outward normal.", "cell_ang": [[13.2, 0.0, 0.0], [-6.6, 11.431, 0.0], [0.0, 0.0, 24.0]], "adsorbate": ["Ru 3.24 0.00 4.40", "C 5.13 -0.99 4.86", "C 4.83 -1.18 3.47", "C 3.60 -1.90 3.39", "C 3.14 -2.15 4.72", "C 4.09 -1.59 5.62", "H 6.00 -0.48 5.25", "H 5.43 -0.84 2.64", "H 3.10 -2.21 2.48", "H 2.24 -2.68 4.99", "H 4.03 -1.62 6.70", "C 3.00 1.96 3.48", "C 3.30 2.13 4.86", "C 2.26 1.51 5.63", "C 1.31 0.96 4.71", "C 1.77 1.24 3.38", "H 3.59 2.32 2.65", "H 4.17 2.63 5.27", "H 2.21 1.47 6.70", "H 0.41 0.43 4.97", "H 1.26 0.96 2.47"], "nearest_atoms_of_the_slab": ["Se 0.00 0.00 0.00", "Se 1.65 -2.86 0.00", "Se 6.60 0.00 0.00", "Se 4.96 2.86 0.00", "Se 1.65 2.86 0.00", "Se 4.96 -2.86 0.00", "Se 3.30 0.00 0.01", "W 1.65 0.95 -1.66", "W 3.30 -1.90 -1.66", "Se -1.65 2.86 0.00"]}}, "orbital_levels_from_the_vacuum_eV": {"about": "A thin slab's edges differ from a thick crystal's, and may be those of either face. An empty level within 1.2 eV of the vacuum is left out.", "r²SCAN+rVV10": {"clean_slab_over_the_whole_zone": {"highest_filled": -5.35, "lowest_empty": -3.65}, "free_adsorbate": {"highest_filled": -4.82}, "clean_slab_on_the_mesh": {"highest_filled": -5.4, "lowest_empty": -3.58}, "with_the_adsorbate_on_the_mesh": {"highest_filled": -4.79, "lowest_empty": -3.48, "shares_of_those_on_the_adsorbate": [0.99, 0.0]}}, "HSE06": {"clean_slab_over_the_whole_zone": {"highest_filled": -5.48, "lowest_empty": -3.44}, "free_adsorbate": {"highest_filled": -5.63}, "clean_slab_on_the_mesh": {"highest_filled": -5.54, "lowest_empty": -3.36}, "with_the_adsorbate_on_the_mesh": {"highest_filled": -5.47, "lowest_empty": -3.29, "shares_of_those_on_the_adsorbate": [0.01, 0.0]}}}, "runs_below": "They are those on the slab with its adsorbate, and any that ran out of memory. The references' had like inputs, and are left out with their warnings. The first steps were stopped after six on purpose, which the DFT code can call a failure.", "run_times": ["relaxations with a learned potential, and not DFT (69 atoms): 28 s on one shared H100.", "search for poses with the learned potential PET-MAD-S 1.6.0 and D3, 2 runs (69 atoms): 676 to 742 s each on 16 vCPUs (AMD EPYC).", "r²SCAN+rVV10 first steps from several poses in the DFT code, 4 runs (69 atoms): 561 to 2,170 s each on 8 vCPUs (AMD EPYC, Intel Xeon).", "r²SCAN+rVV10 relaxation, 4 runs (69 atoms): 87 to 149 s each on 8 vCPUs (AMD EPYC).", "r²SCAN+rVV10 single point, 2 runs (69 atoms): 628 to 649 s each on 16 vCPUs (AMD EPYC).", "rev-vdW-DF2 and RPBE single points (69 atoms): 130 s on 8 vCPUs (AMD EPYC).", "HSE06 single point (69 atoms): 29 s on one H100.", "ωB97M-V single point (69 atoms): 74 s on one H100."]}